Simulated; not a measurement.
{"film": "amorphous In–Zn oxide (In:Zn = 1:5)", "defect": "one N in place of an O", "series": "N atoms in place of O in amorphous In–Zn oxide (In:Zn = 1:5), from site to site", "method": "Plane-wave PAW DFT in our DFT code, at the one k-point (¼, ¼, ¼) and at the film's own fixed lattice. r²SCAN found the structures, with the middle of a smooth cutoff at 330 eV in the searches and then at 540 eV. HSE06, DD-PBE0 and HISS are single points at those structures, at 510 eV. DD-PBE0 has 1/ε∞ = 0.253 of exact exchange, by the film's calculated ε∞, and HISS is a double range-separated hybrid. An even number of electrons was relaxed without spin, and then tested for a lower magnetic state in r²SCAN, but not in the hybrids. \"HSE06, relaxed\" is no single point, but has each structure converged again in HSE06. At each charge DFT relaxed starting structures about the site. Where a first round of those gave a form of the wanted sort, with an even number of electrons, a learned potential proposed more. The lowest form of that sort was taken, which needn't be the lowest in the cell. Where hops were searched, it then settled, step by step, into any lower minimum that it reaches with its charge kept, either over less than 0.2 eV or, if that minimum is no hop away, by a way no higher than its lowest hop. The film wasn't annealed about it. At −1 it's the ion N³⁻ at the chosen O's site, or within 2.5 Å of it. At 0 that N has one hole, and at +1 it's bonded to a neighbouring O, wherever the two then lie. A lone N with two holes, or one that is bonded to several O, wasn't searched. A single hole counts as trapped if two atoms have at least 0.45 of its spin in r²SCAN, by Hirshfeld's moments. r²SCAN tends to spread a hole, and to distort the film too little about it. It may find none where a hybrid would, and the hybrids' single points may bind one too weakly. That, or a missed form, would make the correlation energy U too low. A formation energy has the Fermi level at the same method's conduction edge, counts N from ½N₂ and O from ½O₂ at rest, and has Kumagai and Oba's correction for a charge's images. A level (q/q′) is the Fermi level at which those charges' lowest forms tie. Unless they say otherwise, levels are counted from the same method's conduction edge in the perfect cell, with its atoms at rest, so a positive one is in the band. The valence edge is that cell's highest filled level, and a level under it means that the holes would rather be in the band. Two charges' forms may lie at different places, and what is calculated from both then includes the energy of that move. The edges are from a 2×2×2 mesh through Γ. Electrons that spread over more than a quarter of the atoms are the band's, and give no value. Atoms' charges and spins, lengths and harmonic wavenumbers are r²SCAN's, the last with all but the defect's own atoms held. A free energy adds the ideal gases, those atoms' modes and an O₂'s spin states, less the chosen O's three modes for each O of the film that those atoms include or replace, and no other change in the film's vibrations or edges. To see whether the glass itself had relaxed, each of r²SCAN's forms was undone and relaxed, which can miss a gain. A form one hop away wasn't, and may include one. It's the end of a hop that was recorded, and others may end lower. In, Ga and Zn count as bonded to O, F or N within 2.65, 2.35 and 2.5 Å, and to Cl within 0.35 more. Two anions are bonded within 2.1 Å, or 2.3 with Cl. A metal's count of O leaves out an added O₂. Its bond to O is broken or made if it passes that length by 0.15 Å on both sides. Coordinates are in Å from the middle of the defect's anions, or from the O that has most of a lone hole, as are a form's distances to the chosen site and to other forms. The film's change leaves out any atom that is added or taken out, with its bonds.", "film's_making": "The film is modelled by 6 cubic, periodic and stoichiometric cells of 150 atoms, with no surface and no hydrogen of their own. A learned potential cooled each from a melt, at 30 K/ps from 1,900 to 700 K, at no pressure. Most compositions were cooled more slowly, but those like this one then tend to crystallise. 2 more of this film's cells were dropped for beginning to crystallise. r²SCAN relaxed the cells to zero pressure, though a cube keeps a shear stress of about 1 GPa, and aged them: it put a vacancy (neutral, and +2) or a proton at each O, or a hydride beside each metal atom, relaxed, undid that and relaxed again, and kept any form that was over 0.04 eV lower with no O–O or metal–metal bond. A wider search can still find lower ones. A sputtered or ALD film isn't made so, and its structure may differ.", "known_errors": "At 30 sites of ten such defects in three compositions, r²SCAN's search was repeated with up to twice the starts and other random shakes. Of their 55 forms, 51 kept their energy within 0.05 eV. The other four differed by 0.3 to 0.5 eV (20 to 35% of r²SCAN's mean gap), two each way, so a search can miss a lower form. In cells four times as large, relaxed again in r²SCAN at the lower cutoff and with no new search, 55 formation energies moved by 0.13 eV, and 39 levels by 0.12 (root mean squares; both about 9% of that gap). Those of charged added O, of two holes and of two trapped electrons moved by up to 0.5. At the same structures, 16 r²SCAN levels differed in VASP by 0.04 eV, and 47 formation energies by 0.08 (root mean squares; 3 and 6% of that gap). From each method's conduction edge, 27 two-electron levels of added O, and of N, F or Cl in an O's place, lay on average 0.60 eV higher in r²SCAN than in the RPA with G₀W₀'s edge, and 0.42 higher in HSE06 (20 and 14% of G₀W₀'s gap). DD-PBE0's and HISS's differed from the RPA's by 2 and 4% of it (root mean squares).", "lab_check": "No energy or level of this defect in an amorphous film was compared with a measurement, so those and their trends with composition are unchecked. In crystals, the enthalpies of making Zn₃N₂, GaN and InN from their metals' oxides and N₂, with O₂ given off, were compared with measured ones, at 298 K and with r²SCAN's harmonic modes. HSE06's were 8% too low (0.39 eV for each N; a root mean square), which misses our bar of 0.2 eV, DD-PBE0's 8%, r²SCAN's 6% and HISS's 3%. HSE06's changes between metals were off by 22% of the measured changes, within our bar of 50%. In crystalline ZnO, the (0/−1) level's depth under the conduction edge was compared with a measured optical threshold. HSE06's was 45% too shallow (0.95 eV), which misses our bar of 0.3 eV, r²SCAN's 72%, DD-PBE0's 30% and HISS's 27%, though a threshold can overstate a level's depth. There HSE06 puts most of the neutral form's hole on N, as is observed. The level's change between oxides is unchecked. HSE06's gap of amorphous InGaZnO₄ is 21% under measured ones, and DD-PBE0's and HISS's are 8 to 9% over.", "cell": {"atoms": "In12 Zn60 O78", "side_Å": 12.24, "film's_density_g/cm³": 5.92}, "site": "cell 3, site 145 (InZn3), an O that was chosen at random, apart from its cell's others", "that_O_in_the_perfect_film": {"its_metals_(and_how_many_O_each_has)": "Zn at 2.02 Å (4 O), Zn at 2.04 Å (4 O), Zn at 2.05 Å (4 O), In at 2.30 Å (6 O)", "Bader_charge_e": -1.27, "electron's_potential_energy_over_the_mean_at_O_eV": -0.16, "atoms_within_3.5_Å_of_it_xyz": "O 0.00 0.00 0.00; Zn 0.41 0.91 1.76; Zn 1.24 -1.58 0.32; Zn -1.44 -1.45 0.14; In 0.00 0.95 -2.09; O -0.16 -2.95 -0.22; O 0.99 2.75 0.98; O -1.43 -1.75 2.17; O 0.19 -1.19 -2.90; O 2.66 -1.45 -0.95; Zn -2.87 1.21 -0.69; O -2.09 0.84 -2.35; O -1.08 1.40 2.85"}, "cell's_gap_eV": {"r²SCAN": 0.87, "HSE06": 1.99, "DD-PBE0": 2.71, "HISS": 2.87, "HSE06, relaxed": 2.01}, "calculated_static_permittivity_in_the_correction": 12.1, "charges": [{"charge": "+1", "starting_structures": "33", "it_is": "N bonded to an O", "bonds": ["O–N at 1.551 Å"], "its_anions": [{"atom": "O", "its_metals_(and_how_many_O_each_has)": "Zn at 1.91 Å (4 O), Zn at 1.97 Å (5 O), In at 2.37 Å (5 O)", "Bader_charge_e": -0.94}, {"atom": "N", "its_metals_(and_how_many_O_each_has)": "Zn at 1.98 Å (3 O), Zn at 1.98 Å (3 O), In at 2.17 Å (5 O)", "Bader_charge_e": -0.85}], "from_the_chosen_site_Å": 0.37, "film's_change": {"furthest_move": "O by 2.41 Å", "move_over_0.5_Å": "2 O and 1 Zn", "bonds_broken": "1 In–O and 2 Zn–O", "bonds_made": "2 Zn–O"}, "atoms_within_3.5_Å_xyz": "O -0.75 -0.11 -0.18; N 0.75 0.11 0.18; In 0.60 0.94 -1.82; Zn 0.79 0.86 2.01; Zn 1.57 -1.67 0.46; Zn -1.36 -1.92 0.29; Zn -2.21 1.11 -0.37; O 0.51 -1.30 -2.70; O 0.17 -3.07 -0.06; O -1.18 -1.84 2.32; O -0.81 1.32 2.93; O 1.33 2.84 1.13; Zn -2.10 -0.10 2.64; O 0.02 2.97 -1.67", "its_own_atoms'_wavenumbers_cm⁻¹": [758, 551, 542, 495, 296, 196], "highest_filled_Kohn–Sham_level,_where_it's_over_the_valence_edge_and_lies_at_the_defect,_from_the_conduction_edge_eV": {"r²SCAN": -0.69, "HSE06": -1.73, "DD-PBE0": -2.44, "HISS": -2.6, "HSE06, relaxed": -1.61}, "formation_energy_eV": {"r²SCAN": 4.72, "HSE06": 4.88, "DD-PBE0": 5.21, "HISS": 5.53, "HSE06, relaxed": 4.88}, "of_which_the_images'_correction_in_r²SCAN_eV": 0.13, "to_add_for_a_free_energy_eV": {"against": "1 bar of N₂ and 0.2 bar of O₂", "100 °C": -0.04}}, {"charge": "0", "starting_structures": "8, of which 1 shared their charge with a band, or had no bond to hold it", "its_anions": [{"atom": "N", "its_metals_(and_how_many_O_each_has)": "Zn at 2.01 Å (3 O), Zn at 2.03 Å (3 O), Zn at 2.05 Å (3 O), In at 2.27 Å (5 O)", "Bader_charge_e": -1.24, "spin": 0.55}], "atoms_with_at_least_0.1_of_the_hole's_spin": [{"atom": "N", "its_metals_(and_how_many_O_each_has)": "Zn at 2.01 Å (3 O), Zn at 2.03 Å (3 O), Zn at 2.05 Å (3 O), In at 2.27 Å (5 O)", "Bader_charge_e": -1.24, "spin": 0.55, "is_the_defect's_own_atom": true}], "from_the_chosen_site_Å": 0.04, "film's_change": {"furthest_move": "Zn by 0.07 Å"}, "atoms_within_3.5_Å_xyz": "N 0.00 0.00 0.00; Zn 0.47 0.83 1.77; Zn -1.42 -1.44 0.13; Zn 1.23 -1.59 0.39; In 0.00 0.95 -2.06; O -0.13 -2.98 -0.20; O 1.02 2.76 0.98; O 2.62 -1.45 -0.91; Zn -2.84 1.16 -0.66; O 0.20 -1.23 -2.89; O -1.42 -1.80 2.19; O -2.10 0.83 -2.35; O -1.02 1.35 2.84", "formation_energy_eV": {"r²SCAN": 4.37, "HSE06": 4.62, "DD-PBE0": 4.64, "HISS": 4.79, "HSE06, relaxed": 4.58}}, {"charge": "−1", "starting_structures": "22", "it_is": "a nitride ion", "its_anions": [{"atom": "N", "its_metals_(and_how_many_O_each_has)": "Zn at 1.95 Å (3 O), Zn at 1.98 Å (3 O), Zn at 2.00 Å (3 O), In at 2.19 Å (5 O)", "Bader_charge_e": -1.5}], "from_the_chosen_site_Å": 0.11, "film's_change": {"furthest_move": "Zn by 0.18 Å"}, "atoms_within_3.5_Å_xyz": "N 0.00 0.00 0.00; Zn 0.40 0.84 1.71; Zn 1.28 -1.47 0.34; Zn -1.33 -1.48 0.13; In 0.06 0.87 -2.01; Zn -2.70 1.04 -0.57; O -0.08 -3.05 -0.18; O 1.07 2.78 0.98; O -1.37 -1.85 2.22; O -2.05 0.78 -2.33; O 0.26 -1.32 -2.91; O 2.74 -1.52 -0.93; O -1.00 1.34 2.91", "its_own_atoms'_wavenumbers_cm⁻¹": [573, 534, 403], "highest_filled_Kohn–Sham_level,_where_it's_over_the_valence_edge_and_lies_at_the_defect,_from_the_conduction_edge_eV": {"r²SCAN": -0.31, "HSE06": -1.29, "DD-PBE0": -2.0, "HISS": -2.05, "HSE06, relaxed": -1.34}, "formation_energy_eV": {"r²SCAN": 4.0, "HSE06": 3.8, "DD-PBE0": 3.5, "HISS": 3.64, "HSE06, relaxed": 3.78}, "of_which_the_images'_correction_in_r²SCAN_eV": 0.13, "to_add_for_a_free_energy_eV": {"against": "1 bar of N₂ and 0.2 bar of O₂", "100 °C": -0.04}}], "between_the_charges'_forms_in_r²SCAN_Å": {"+1 and 0": 0.3, "+1 and −1": 0.3, "0 and −1": 0.1}, "levels_from_the_conduction_edge_eV": {"(+1/−1)": {"r²SCAN": -0.36, "HSE06": -0.54, "DD-PBE0": -0.85, "HISS": -0.94, "HSE06, relaxed": -0.55}, "(+1/0)": {"r²SCAN": -0.35, "HSE06": -0.26, "DD-PBE0": -0.58, "HISS": -0.74, "HSE06, relaxed": -0.3}, "(0/−1)": {"r²SCAN": -0.37, "HSE06": -0.82, "DD-PBE0": -1.13, "HISS": -1.15, "HSE06, relaxed": -0.8}}, "those_levels_over_the_valence_edge_eV": {"(+1/−1)": {"r²SCAN": 0.51, "HSE06": 1.45, "DD-PBE0": 1.85, "HISS": 1.93, "HSE06, relaxed": 1.46}, "(+1/0)": {"r²SCAN": 0.52, "HSE06": 1.73, "DD-PBE0": 2.13, "HISS": 2.13, "HSE06, relaxed": 1.71}, "(0/−1)": {"r²SCAN": 0.5, "HSE06": 1.17, "DD-PBE0": 1.57, "HISS": 1.72, "HSE06, relaxed": 1.21}}, "correlation_energy_U,_the_second_electron's_level_less_the_first's_eV": {"r²SCAN": -0.02, "HSE06": -0.56, "DD-PBE0": -0.56, "HISS": -0.41, "HSE06, relaxed": -0.51}, "stablest_of_these_charges_at_the_conduction_edge,_before_any_hop": {"r²SCAN": "−1", "HSE06": "−1", "DD-PBE0": "−1", "HISS": "−1", "HSE06, relaxed": "−1"}, "those_methods_agree_on_it": true, "formation_energy_of_this_site's_bare_vacancy,_before_any_settling_elsewhere,_by_charge_eV": {"+2": {"r²SCAN": 3.32, "HSE06": 3.54, "DD-PBE0": 4.18, "HISS": 4.49, "HSE06, relaxed": 3.56}, "0": {"r²SCAN": 3.9, "HSE06": 3.72, "DD-PBE0": 3.75, "HISS": 4.16, "HSE06, relaxed": 3.71}}, "energy_of_filling_it_from_½N₂,_with_electrons_at_the_conduction_edge_eV": {"from charge 0 to −1": {"r²SCAN": 0.11, "HSE06": 0.08, "DD-PBE0": -0.24, "HISS": -0.52, "HSE06, relaxed": 0.06}, "from charge +2 to −1": {"r²SCAN": 0.68, "HSE06": 0.26, "DD-PBE0": -0.68, "HISS": -0.85, "HSE06, relaxed": 0.22}}, "note_on_the_runs": "A run of rough relaxations has up to four, with the time of all and the steps of the longest.", "run_times": ["rough r²SCAN relaxations of a search, in our DFT code, 27 runs (150 atoms): 36 to 1,132 s each on 4 vCPUs (AMD EPYC, Intel Xeon).", "relaxations with a learned potential, and not DFT, 2 runs (150 atoms): 6 to 7 s each on one shared H100.", "r²SCAN relaxation and single point, in our DFT code, 5 runs (150 atoms): 142 to 464 s each on 8 vCPUs (AMD EPYC, Intel Xeon).", "single points in HSE06, DD-PBE0, HISS, with the search for lower states, in our DFT code, 4 runs (150 atoms): 35 to 95 s each on one H100.", "HSE06 relaxation and single point, in our DFT code, 4 runs (150 atoms): 21 to 53 s each on one H100.", "r²SCAN force constants by finite differences, in our DFT code, 3 runs (150 atoms): 313 to 532 s each on 8 vCPUs (Intel Xeon).", "the molecule N₂ in each method, with its modes, in our DFT code (2 atoms): 181 s on 8 vCPUs (AMD EPYC).", "the molecule O₂ in each method, in our DFT code (2 atoms): 44 s on one H200.", "single points in r²SCAN, HSE06, DD-PBE0, HISS, with the search for lower states, in our DFT code (150 atoms): 119 s on one H100.", "single points in HSE06, with the search for lower states, in our DFT code (150 atoms): 34 s on one H100."]}